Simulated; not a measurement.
{"formula": "Ca3N4", "space_group": "C2/m", "property": "orbital make-up of the electronic states", "method": {"name": "r²SCAN, with Löwdin's projections of the states", "program": "our DFT code", "known_error": "In our tests on 61 crystals, our DFT code and VASP agreed within 0.05 eV on a centre and 1 point on a share nine times in ten, but another choice of orbitals often changes a share by 10 to 60% of itself, and typically moves a centre by 0.1 eV, or by 0.3 for an early metal's d and 0.7 for a metal's p."}, "notes": ["Our DFT code projects the states on free atoms' orbitals, made orthogonal by Löwdin's method, and our own script averages over energy, so counts and shares are approximate.", "A shell's centre is the mean energy of the middle 80% of its filled states, over all its element's atoms, and its marks are the means around their 10% and 90% points. Its count includes its share of the bonds, so a formally empty shell has one too.", "What a shell has below the lowest energy that is counted, as in the 2s bands of N, O and F, is left out, so its count can be short.", "Energies are from the Fermi level, and states are counted down to −12 eV. A shell may have gaps between its marks, so its centre is a mean and needn't be a level. Weight in a distant band can pull a mark far out, and the centre too.", "Densities of states are of both spins, and are converged to about 5%, except beside narrow peaks and in dips. Those at the Fermi level are averaged over about 0.1 eV, so beside a steep edge they take in its tail.", "The rest of the states lies in shells that aren't named, such as most elements' outer s, or in no orbital, as between the atoms. Most metals' empty p shells aren't projected on, so their neighbours' counts and shares take in part of that weight.", "The empty d shell of Ca is projected on for the shares, and not for the counts.", "The d shell of Ca is wide enough to take in part of the neighbours' states, so its weight at the Fermi level can be too high."], "structure": {"cell": {"a": 6.451, "b": 3.615, "c": 9.258, "beta": 89}, "sites": [["Ca", "2a", 0, 0, 0], ["Ca", "4i", 0.3411, 0, 0.7294], ["N", "4i", 0.0725, 0, 0.5345], ["N", "4i", 0.3306, 0, 0.1644]], "relaxed_in": "r²SCAN", "starting_structure": "a calculated one from the Alexandria database"}, "values": {"filled_shells": {"N 2p": {"electrons_per_atom": 4.0, "centre_eV": -3.31, "lower_mark_eV": -9.1, "upper_mark_eV": -0.3}}, "states_at_the_fermi_level_per_eV_per_atom": 0.25, "mean_states_per_eV_per_atom_in_ranges_from_the_fermi_level": {"−1.5 to 0 eV": 0.99, "−0.3 to 0 eV": 0.91, "0 to 0.3 eV": 0.27, "0 to 1.5 eV": 0.38}, "shares_at_the_fermi_level_percent": {"N 2p": 83, "Ca 3d": 14, "the rest": 3}, "states_at_the_fermi_level_per_eV_per_atom_of_its_element": {"Ca 3d": 0.083, "N 2p": 0.37}}, "ground_state": {"method": "r²SCAN", "program": "our DFT code", "energy_above_hull_meV_per_atom": 114, "magnetic_order": "none"}, "notes_on_the_results": {"notes": ["Within 1.5 eV of the Fermi level the density of states, per eV and atom and averaged over about 0.1 eV, is highest (2.22) at −0.45 eV. It stays above half of that from −0.62 to −0.18 eV. Within 1.5 eV of the Fermi level it is lowest (0.059) at the upper end of that range."]}, "run_times": {"this_property": ["Our DFT code, r²SCAN single point with density of states, 2 runs (7 atoms, 484 k-points, 3,087-point k-mesh for the density of states): 18 to 29 s each on 16 vCPUs (Intel Xeon).", "Of these, the runs added for the analysis of the shells (methods run: r²SCAN) used 4.8 vCPU-minutes.", "Of these, the runs added for the analysis of the Fermi level (methods run: r²SCAN) used 7.7 vCPU-minutes.", "A calculation may also rest on runs that weren't added for it."]}}